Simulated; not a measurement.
{"formula": "C14H12N6O6Zn", "space_group": "P2_1/c", "property": "Bader charges", "method": {"name": "r²SCAN+rVV10, with Bader's analysis of the density", "program": "our DFT code", "known_error": "In our tests on over 100 crystals, our DFT code's and VASP's mean charges of an element differed by 0.01 e in the median, and by about 0.3 e at most, in perchlorates, where our DFT code's match a calculation with all the electrons."}, "notes": ["Sites are numbered by element in the order of the structure's list, and are given only where an element's atoms differ by 0.05 e or more.", "A Bader charge is not an oxidation state: in a salt it's usually smaller, and in an alloy it also counts how the atoms share the space.", "Our own script averages the atoms' charges, and gives any maximum of the density on a bond between two like atoms of a non-metal or metalloid to those atoms.", "The remaining notes are on the crystal's structure and ground state.", "In a crystal of molecules, the gap in r²SCAN+rVV10 was typically 35 to 45% narrower than by G₀W₀ in our tests."], "values": {"mean_charges_e": {"Zn": 1.39, "C": 0.57, "O": -1.26, "N": -1.0, "H": 0.35}, "charges_of_unlike_sites_e": {"C1": 1.39, "C2": 0.58, "C3": 0.52, "C4": 0.01, "C5": 0.0, "C6": 0.0, "C7": 1.48, "N1": -1.33, "N2": -0.78, "N3": -0.89, "H1": 0.63, "H2": 0.64, "H3": 0.11, "H4": 0.09, "H5": 0.52, "H6": 0.12}, "mean_basin_volumes_Å3": {"Zn": 9.0, "C": 8.5, "O": 15.6, "N": 13.6, "H": 3.9}}, "structure": {"cell": {"a": 12.736, "b": 5.283, "c": 10.57, "beta": 99.91}, "sites": [["Zn", "2a", 0, 0, 0], ["C", "4e", 0.1856, 0.2447, 0.9446], ["C", "4e", 0.1915, 0.7046, 0.157], ["C", "4e", 0.2259, 0.0465, 0.036], ["C", "4e", 0.3001, 0.6635, 0.2004], ["C", "4e", 0.3354, 0.0223, 0.0777], ["C", "4e", 0.3731, 0.6753, 0.6608], ["C", "4e", 0.4061, 0.2102, 0.0369], ["O", "4e", -0.0066, 0.2404, 0.654], ["O", "4e", 0.0828, 0.2352, 0.4062], ["O", "4e", 0.4972, 0.7251, 0.4183], ["N", "4e", 0.155, 0.6093, 0.5769], ["N", "4e", 0.251, 0.1001, 0.4007], ["N", "4e", 0.3574, 0.1252, 0.447], ["H", "4e", 0.0313, 0.2385, 0.7431], ["H", "4e", 0.0398, 0.574, 0.8663], ["H", "4e", 0.1322, 0.5837, 0.1881], ["H", "4e", 0.3257, 0.509, 0.2658], ["H", "4e", 0.4041, -0.0205, 0.4233], ["H", "4e", 0.4578, 0.6974, 0.6938]], "relaxed_in": "r²SCAN+rVV10", "starting_structure": "a measured one from the Crystallography Open Database"}, "ground_state": {"method": "r²SCAN+rVV10", "program": "our DFT code", "energy_above_hull_meV_per_atom": 199, "magnetic_order": "none"}, "run_times": {"this_property": ["Our DFT code, r²SCAN+rVV10 single point with Bader charges (78 atoms, 60 k-points): 50 s on 16 vCPUs (Intel Xeon)."]}}